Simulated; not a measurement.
{"material": "P6₃/mmc Ta₃AlC₂(0001) on I4/mmm NbGa₃(001)", "family": "joints between two conductors", "design": {"substrate": "NbGa3", "film": "Ta3AlC2", "fit": 1}, "method": "One abrupt interface between two stoichiometric slabs in vacuum, at 0 K, with the film strained to the substrate. Indices are on the axes of each space group's standard setting. Each crystal was relaxed beforehand in r²SCAN+rVV10 in VASP. The learned potential PET-MAD ranked its faces and endings, and with D3 chose the arrangement, and but for magnetic metals and some other magnets set the film's thinning and inner displacements and each slab's far face, which DFT holds as they are. r²SCAN+rVV10 in our DFT code (PAW, 480 eV, dipole correction) relaxed up to 6 Å on each side of the interface, and the same atoms of each slab alone, for up to three pairs of endings. The values are those of the pair with the highest work of separation less the cost of its two cuts, which is the potential's less what the bare slabs gain in DFT.", "check_against_measurements": {"summary": "The works were compared with published values for 30 pairs. The 6 pairs of solid elements, whose values rest on estimated surface energies, were 0.27 J/m² off (root mean square), but the 24 of a metal on a carbide, nitride or boride, mostly measured as liquid drops and then raised by 28% (the median by which the solid metals' calculated surface energies exceed their liquids' measured surface tensions), were 1.3 J/m² too high on average, and their differences hardly beat predicting none (1.15 against 1.26 J/m²). The work functions of 41 faces, nearly all of elements, were 0.31 eV off, and 0.11 eV too low on average. Works between other compounds, and the distance, are unchecked. About a fifth of the library was added after this comparison: most of its magnets, ordered alloys and semimetals, every crystal of over 24 atoms, and those with Pr, Nd or a noble gas.", "properties": {"work of separation": {"bar": "missed, with an error in a change of 1.18 J/m², against a bar of 0.45 and 1.44 for predicting no change", "least_change_taken_as_resolved": "1.45 J/m²"}, "contact potential": {"bar": "missed, with an error in a change of 0.41 eV, against a bar of 0.30 and 0.82 for predicting no change", "least_change_taken_as_resolved": "0.45 eV"}}}, "warnings": ["Nothing tests how far the two crystals would react in time, or whether this interface could be grown. Other faces, endings or oxygen contents can give very different values."], "substrate": {"formula": "NbGa3", "space_group": "I4/mmm", "lattice_lengths_A": [3.779, 3.779, 8.69], "face": "(001)", "cells_in_the_ending": 1, "outer_planes_before_relaxing": "NbGa, Ga₂ at 2.2 Å", "on_the_relaxed_bare_face": "each element's outermost atom lies at a depth of 0.0 Å for Ga and 0.5 Å for Nb", "bare_work_function_eV": 4.43}, "film": {"formula": "Ta3AlC2", "space_group": "P6_3/mmc", "lattice_lengths_A": [3.081, 3.081, 19.154], "face": "(0001)", "cells_in_the_ending": 1, "outer_planes_before_relaxing": "Ta, C at 1.3 Å, Ta at 2.6 Å", "on_the_relaxed_bare_face": "each element's outermost atom lies at a depth of 0.0 Å for Ta, 1.1 Å for C and 7.1 Å for Al", "note": "The lattice lengths are the unstrained crystal's, and the bare levels the strained film's.", "bare_work_function_eV": 5.05}, "fit": "5 cells of Ta₃AlC₂(0001) on 3 of NbGa₃(001), with [1-100] along [110], in 42.8 Å² and 96 atoms; the film is strained by +4.1% and +0.1% in the plane and −1.8% along its normal", "values": {"work_of_separation_J_per_m2": 4.58, "shortest_distance_across_A": 2.63, "contact_potential_eV": 0.62}, "standard_errors": {"work_of_separation_J_per_m2": 0.05, "contact_potential_eV": 0.13, "shortest_distance_across_A": 0.03}, "definitions": {"work_of_separation_J_per_m2": "The energy to part the interface into two relaxed slabs, with the film still strained.", "shortest_distance_across_A": "The shortest distance between an atom of the substrate and one of the film.", "contact_potential_eV": "The film's work function less the substrate's, on the bare faces that join.", "standard_errors": "Rough allowances for tied endings, a field in a slab, charge in r²SCAN's bands or a semimetal's gap on the k-mesh. They aren't statistical, and leave out the method's own error."}, "search": ["the learned potential PET-MAD, with D3's dispersion, relaxed 32 placings of 4 pairs of endings, and has a work of separation of 5.20 J/m² for this one", "NbGa₃ ends, before relaxing and in one cell of its face, in NbGa, Ga₂ at 2.2 Å", "Ta₃AlC₂ ends, before relaxing and in one cell of its face, in Ta, C at 1.3 Å, Ta at 2.6 Å"], "other_endings": ["in the same DFT with NbGa₃ ending in Ga₂, NbGa at 2.2 Å, which ranks 0.08 J/m² behind: contact potential +0.36 eV and work of separation 4.48 J/m², with a bare work function of 4.69 eV for NbGa₃ and Ta–Ga nearest across (its joined cell's furthest atom, of Nb, moved 0.13 Å)", "another pair of endings ties with the first, in this ranking or in the potential's alone, so its values could have come first"], "bonding": "shortest distance across 2.63 Å (Ta–Ga, the film's atom first); contacts within 1.17 times their covalent radii and 0.7 Å of both atoms' shortest: Ta–Ga 18.7 per nm² at 2.63–3.14 Å, Ta–Nb 14.0 per nm² at 2.88–3.21 Å", "structure": {"cell_A": [[3.779, 3.779, 0.0], [-7.558, 3.779, 0.0], [0.0, 0.0, 43.2]], "symbols": "Ga Ga Nb Ga Ga Ga Nb Ga Ga Ga Nb Ga Ga Ga Nb Ga Ga Ga Nb Ga Ga Ga Nb Ga Ga Ga Nb Ga Ga Ga Nb Ga Ga Ga Nb Ga Al Ta C Ta C Ta Al Ta C Ta C Ta Al Ta C Ta C Ta Al Ta C Ta C Ta Al Ta C Ta C Ta Al Ta C Ta C Ta Al Ta C Ta C Ta Al Ta C Ta C Ta Al Ta C Ta C Ta Al Ta C Ta C Ta", "substrate_atoms": 36, "positions_from_the_learned_potential_A": [[-5.67, 3.78, 6.62], [-3.78, 1.9, 6.64], [-3.78, 3.78, 8.96], [-1.88, 5.67, 8.8], [-3.78, 1.89, 11.06], [-5.67, 3.78, 11.06], [-1.88, 5.67, 13.23], [-3.77, 3.78, 13.29], [-5.66, 3.79, 15.42], [-3.75, 1.92, 15.43], [-3.8, 3.81, 17.51], [-1.9, 5.61, 17.9], [1.89, 3.78, 6.62], [-3.78, 5.68, 6.64], [-3.78, 7.56, 8.96], [-5.66, 5.67, 8.8], [-3.78, 5.67, 11.06], [1.89, 3.78, 11.06], [1.89, 1.89, 13.22], [-3.77, 7.55, 13.29], [1.86, 3.74, 15.42], [-3.77, 5.68, 15.41], [-3.76, 7.54, 17.54], [1.91, 1.94, 17.84], [-1.89, 3.78, 6.62], [0.0, 1.9, 6.64], [0.0, 3.78, 8.96], [-1.88, 1.89, 8.8], [0.0, 1.89, 11.06], [-1.89, 3.78, 11.06], [-1.89, 1.89, 13.23], [0.0, 3.78, 13.3], [-1.86, 3.81, 15.42], [-0.04, 1.85, 15.43], [0.0, 3.77, 17.55], [-1.89, 1.9, 17.85], [3.25, 3.74, 36.58], [0.74, 1.23, 34.41], [-1.01, 1.75, 33.21], [3.28, 3.77, 31.91], [0.76, 1.26, 30.62], [-0.99, 1.77, 29.41], [3.31, 3.8, 27.21], [-0.99, 1.77, 25.02], [0.76, 1.25, 23.82], [3.27, 3.76, 22.52], [-1.05, 1.76, 21.23], [0.65, 1.23, 20.04], [-2.79, 2.23, 36.58], [-1.53, 3.5, 34.41], [-3.28, 4.01, 33.21], [-2.77, 2.26, 31.91], [-1.5, 3.52, 30.62], [-3.25, 4.04, 29.41], [-2.74, 2.29, 27.21], [-3.25, 4.04, 25.02], [-1.5, 3.53, 23.83], [-2.75, 2.25, 22.55], [-3.3, 4.02, 21.27], [-1.57, 3.56, 20.0], [0.23, 2.99, 36.58], [1.5, 4.26, 34.41], [-0.26, 4.77, 33.21], [0.25, 3.01, 31.91], [1.52, 4.28, 30.62], [-0.23, 4.8, 29.41], [0.29, 3.04, 27.21], [-0.23, 4.8, 25.02], [1.52, 4.27, 23.82], [0.25, 3.0, 22.53], [-0.24, 4.75, 21.24], [1.5, 4.17, 20.03], [-5.06, 4.5, 36.58], [-3.8, 5.77, 34.41], [2.01, 2.5, 33.21], [-5.04, 4.52, 31.91], [-3.77, 5.79, 30.62], [2.04, 2.53, 29.41], [-5.0, 4.55, 27.21], [2.04, 2.53, 25.02], [-3.77, 5.79, 23.82], [-5.04, 4.53, 22.55], [2.01, 2.46, 21.24], [-3.78, 5.75, 19.97], [-2.04, 5.25, 36.58], [-4.55, 2.74, 34.41], [-6.3, 3.26, 33.21], [-2.01, 5.28, 31.91], [-4.53, 2.77, 30.62], [-6.28, 3.28, 29.41], [-1.98, 5.31, 27.21], [-6.28, 3.29, 25.02], [-4.52, 2.77, 23.83], [-2.01, 5.29, 22.54], [-6.3, 3.26, 21.22], [-4.52, 2.73, 20.06]], "relaxed_positions_A": [[-5.67, 3.78, 6.62], [-3.78, 1.9, 6.64], [-3.78, 3.78, 8.96], [-1.88, 5.67, 8.8], [-3.78, 1.89, 11.06], [-5.67, 3.78, 11.06], [-1.89, 5.67, 13.23], [-3.78, 3.78, 13.29], [-5.68, 3.78, 15.46], [-3.77, 1.91, 15.47], [-3.82, 3.82, 17.56], [-1.93, 5.6, 17.99], [1.89, 3.78, 6.62], [-3.78, 5.68, 6.64], [-3.78, 7.56, 8.96], [-5.66, 5.67, 8.8], [-3.78, 5.67, 11.06], [1.89, 3.78, 11.06], [1.89, 1.9, 13.24], [-3.78, 7.56, 13.28], [1.86, 3.77, 15.46], [-3.78, 5.68, 15.45], [-3.78, 7.56, 17.58], [1.93, 1.96, 17.94], [-1.89, 3.78, 6.62], [0.0, 1.9, 6.64], [0.0, 3.78, 8.96], [-1.88, 1.89, 8.8], [0.0, 1.89, 11.06], [-1.89, 3.78, 11.06], [-1.89, 1.89, 13.25], [-0.0, 3.78, 13.29], [-1.88, 3.8, 15.46], [-0.03, 1.87, 15.46], [-0.01, 3.76, 17.6], [-1.93, 1.9, 17.96], [3.3, 3.71, 36.72], [0.78, 1.2, 34.55], [-0.97, 1.72, 33.35], [3.32, 3.74, 32.06], [0.81, 1.23, 30.76], [-0.94, 1.74, 29.55], [3.35, 3.77, 27.35], [-0.95, 1.75, 25.16], [0.8, 1.23, 23.95], [3.31, 3.74, 22.65], [-0.99, 1.73, 21.35], [0.71, 1.19, 20.14], [-2.75, 2.2, 36.72], [-1.49, 3.47, 34.55], [-3.24, 3.98, 33.35], [-2.73, 2.23, 32.06], [-1.46, 3.5, 30.76], [-3.21, 4.01, 29.55], [-2.7, 2.26, 27.35], [-3.21, 4.01, 25.16], [-1.46, 3.5, 23.95], [-2.71, 2.23, 22.65], [-3.25, 3.99, 21.36], [-1.51, 3.52, 20.13], [0.27, 2.96, 36.72], [1.54, 4.23, 34.55], [-0.22, 4.74, 33.35], [0.3, 2.98, 32.06], [1.56, 4.25, 30.76], [-0.19, 4.77, 29.55], [0.33, 3.01, 27.35], [-0.19, 4.77, 25.16], [1.57, 4.25, 23.94], [0.29, 2.98, 22.65], [-0.21, 4.74, 21.35], [1.53, 4.16, 20.15], [-5.02, 4.47, 36.72], [-3.75, 5.74, 34.55], [2.05, 2.47, 33.35], [-5.0, 4.5, 32.06], [-3.73, 5.76, 30.76], [2.08, 2.5, 29.55], [-4.96, 4.53, 27.35], [2.08, 2.5, 25.16], [-3.73, 5.76, 23.94], [-5.0, 4.49, 22.63], [2.05, 2.46, 21.35], [-3.75, 5.74, 20.12], [-2.0, 5.22, 36.72], [-4.51, 2.72, 34.55], [-6.26, 3.23, 33.35], [-1.97, 5.25, 32.06], [-4.48, 2.74, 30.76], [-6.23, 3.26, 29.55], [-1.94, 5.28, 27.35], [-6.24, 3.26, 25.16], [-4.48, 2.74, 23.95], [-1.97, 5.26, 22.64], [-6.25, 3.23, 21.33], [-4.46, 2.7, 20.14]], "largest_force_eV_per_A": 0.032}, "run_times": ["structure search with the learned potential PET-MAD and D3 (96 atoms): 149 s on 16 vCPUs (AMD EPYC).", "r²SCAN+rVV10 relaxation of a slab in our DFT code, 5 runs (36 to 96 atoms): 53 to 293 s each on 16 vCPUs (AMD EPYC, Intel Xeon).", "r²SCAN+rVV10 single point of a slab in our DFT code, 5 runs (36 to 96 atoms): 30 to 236 s each on 16 vCPUs (AMD EPYC, Intel Xeon)."]}